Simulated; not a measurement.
{"material": "amorphous SiO₂/largely crystalline HfO₂ with an oxide layer of 50% La and 50% Sr", "family": "dipole layers between amorphous silica and largely crystalline hafnia", "design": {"dopant": "La", "codopant": "Sr", "share": 50}, "added_cations_1e14_per_cm2": {"La": 3.63, "Sr": 3.63}, "method": "Learned potentials made this structure. NEP89 quenched the two films, and PET-MAD relaxed them, and then, with every mass set to 25 u, melted the middle of the stack at 5000 K, held it at 3200 K for 4.5 ps, cooled it to 1400 K in 9 ps and then to 100 K, and relaxed it. r²SCAN at 500 eV (PAW, Γ point, dipole correction) then relaxed it for up to 12 steps, towards 0.12 eV/Å. Atoms tagged 0 stayed where the potentials put them, and those tagged 2 moved as one body. The undoped stacks' and crystalline oxides' values were calculated beforehand in the DFT code, with the same PAW files. A threshold shift is the vacuum step of a blank, which is the same stack with a layer of HfO₂, less this stack's.", "check_against_measurements": "This method missed its check: for six elements, differences between mean shifts were 0.32 V off, where 0.25 was allowed and predicting no change gives 0.44. That supports a large change's direction, and not its size. The other quantities are unchecked. Measured with Sr alone, in other stacks: the most negative of five caps of unknown dose (Kirsch et al., Applied Physics Letters, 2008), whose shifts were 0.25 to 0.6 V in size (Sivasubramani et al., VLSI Symposium 2007).", "limits": "There is no silicon channel, gate metal or fixed charge, and the layer was put at the interface by hand. The potentials have no explicit long-range electrostatics. PET-MAD's energies favour large dipoles more than r²SCAN's do, so it probably exaggerates differences between layers. The slab's free faces can set its gap. The melt's height is fixed by an assumed volume for each oxide, which the added thickness mostly repeats.", "note": "This is one small glass. Its step scatters from glass to glass by 0.6 to 1.2 V, depending on the layer, so only the mean of many is a prediction. A state's shares are as the DFT code divides it among the atoms, and another division would give other shares.", "zero_of_the_shifts": "The blank only adds HfO₂ to HfO₂, which should shift nothing, yet its vacuum step lies 0.26 ± 0.05 V from that of the stack with no layer, for an unknown cause. So the zero of these shifts is unsure by about that much, and those from the blank were mostly more negative than the measured ones.", "threshold_shift_of_all_cells_V": {"mean": -0.976, "standard_error": 0.083, "cells": 127, "mean_from_the_stack_with_no_layer": -0.716}, "r2SCAN": {"vacuum_step_hafnia_less_silica_eV": 0.339, "slab_gap_eV": 3.761, "highest_filled_state_shares": {"O": 0.95, "Si": 0.0, "Hf": 0.04, "La": 0.01, "Sr": 0.0}, "lowest_empty_state_shares": {"O": 0.7, "Si": 0.24, "Hf": 0.0, "La": 0.03, "Sr": 0.03}, "threshold_shift_V": -1.615, "largest_force_left_eV_per_angstrom": 0.806, "dopants": {"La": {"effective_coordination_number": 5.25, "oxygen_bond_angstrom": 2.384, "share_of_its_oxygens_on_Si": 0.47, "share_of_its_oxygens_on_Hf": 0.68}, "Sr": {"effective_coordination_number": 4.98, "oxygen_bond_angstrom": 2.519, "share_of_its_oxygens_on_Si": 0.41, "share_of_its_oxygens_on_Hf": 0.73}}, "Si_O_Si_bridges": 40, "oxygens_on_one_Si": 16, "O_O_bonds": 0}, "structure_from_the_learned_potentials": {"cell_angstrom": [10.5, 10.5, 29.0], "elements": "O O O O O O Si O Si Si Si O O O O O Si Si Si O O O O O O Si Si Si O O O Si O O O O Si O O O O Si O O O O Si Si O O Si Si O O Si O O O O O Si Si Si Si O O O Si O O O Si O O Hf O O Hf Hf Hf O O O Hf O O O O Hf O O O Hf O O Hf O O O O Hf O Hf O O Hf O O O O O O Hf Hf Hf O Hf Hf O O O Hf Hf O Hf O O O Hf O Hf O O O O O O O O Hf Hf O O Hf O O La O La O La Sr O O Sr O O Sr Sr O La O", "tags": "010001100100101110101101100111011110100001101111011100001100000110101010222211121121122122122121222111221222211122111111122211121211212121222211111111111111111111", "positions_angstrom": [[2.609, 7.785, 8.065], [3.939, 5.742, 11.091], [5.663, 5.964, 8.282], [4.306, 8.141, 6.116], [8.296, 1.01, 5.953], [5.736, 7.539, 11.383], [8.189, 10.397, 10.997], [8.242, 5.737, 7.277], [5.286, 4.387, 8.216], [7.023, 6.594, 11.224], [10.488, 8.053, 6.23], [6.395, 3.799, 7.206], [3.3, 8.36, 11.536], [2.153, 3.563, 5.496], [5.165, 3.773, 9.695], [1.391, 9.73, 9.173], [10.46, 4.248, 11.181], [8.825, 5.439, 5.79], [1.283, 8.105, 8.913], [3.838, 4.085, 7.554], [5.098, 0.975, 10.146], [1.123, 7.403, 10.314], [0.274, 1.742, 5.786], [5.9, 1.829, 18.677], [7.207, 2.582, 20.536], [6.728, 1.001, 6.283], [0.624, 3.317, 6.031], [8.68, 8.203, 13.044], [7.64, 6.754, 9.679], [9.796, 10.453, 10.502], [6.477, 1.127, 7.911], [5.87, 0.152, 9.062], [9.654, 3.543, 9.81], [7.265, 10.082, 9.696], [4.59, 3.369, 12.268], [6.797, 8.0, 7.301], [0.651, 3.272, 9.133], [1.538, 8.068, 5.713], [9.853, 0.628, 7.981], [2.889, 5.972, 6.041], [6.051, 10.086, 5.86], [0.571, 6.97, 11.792], [1.391, 4.136, 10.296], [4.785, 4.361, 5.137], [10.11, 3.385, 12.434], [10.051, 5.776, 11.342], [3.809, 10.035, 14.539], [0.244, 0.361, 9.272], [9.567, 6.902, 5.492], [1.964, 1.39, 12.426], [7.242, 1.369, 19.45], [4.229, 7.148, 11.951], [9.976, 4.324, 5.461], [4.895, 9.647, 8.181], [7.15, 6.618, 8.094], [6.222, 2.207, 5.3], [1.118, 1.727, 9.401], [7.954, 9.222, 12.015], [7.487, 4.775, 5.027], [0.604, 3.731, 7.585], [3.409, 4.463, 6.02], [5.507, 8.925, 6.863], [6.265, 3.812, 5.586], [4.909, 4.48, 11.194], [8.466, 6.828, 16.924], [0.049, 7.833, 7.882], [8.077, 1.293, 11.748], [2.859, 7.511, 6.481], [7.953, 6.799, 12.551], [9.984, 9.557, 5.882], [5.456, 9.866, 17.953], [9.77, 0.587, 6.374], [8.867, 3.695, 21.958], [1.874, 8.946, 21.965], [7.118, 10.359, 22.444], [3.618, 1.3, 23.973], [5.072, 9.439, 15.286], [2.356, 7.03, 14.659], [1.888, 0.792, 19.738], [5.369, 2.447, 23.546], [5.869, 6.428, 17.273], [6.5, 5.013, 11.404], [3.623, 8.991, 23.924], [3.905, 5.916, 17.973], [8.912, 4.725, 18.469], [1.87, 6.224, 22.156], [7.12, 6.55, 23.968], [2.023, 3.123, 17.588], [7.119, 5.109, 22.442], [1.87, 3.696, 21.961], [3.637, 4.925, 20.267], [5.372, 3.693, 21.96], [3.619, 10.359, 22.447], [7.138, 10.396, 20.202], [8.869, 8.944, 21.962], [10.325, 6.219, 17.308], [0.121, 6.55, 23.97], [5.368, 0.972, 22.158], [7.12, 1.301, 23.968], [1.828, 5.721, 18.37], [1.908, 3.95, 19.568], [4.286, 0.307, 13.164], [8.868, 2.447, 23.544], [3.621, 3.742, 23.918], [6.7, 5.046, 20.136], [1.872, 7.695, 23.548], [1.87, 0.974, 22.157], [0.119, 1.302, 23.971], [3.621, 6.548, 23.969], [0.539, 2.376, 19.791], [4.78, 4.123, 18.025], [8.672, 1.647, 18.79], [0.119, 10.36, 22.446], [3.62, 5.109, 22.442], [9.207, 3.343, 19.876], [10.495, 1.538, 15.309], [5.288, 3.48, 19.879], [3.57, 2.293, 13.751], [0.207, 4.827, 20.388], [7.164, 7.941, 19.402], [4.82, 2.831, 15.182], [5.37, 7.696, 23.544], [1.87, 2.446, 23.546], [0.119, 8.992, 23.922], [7.381, 6.135, 18.545], [4.073, 7.531, 19.163], [3.44, 6.073, 16.036], [8.869, 0.971, 22.156], [0.979, 3.158, 15.912], [5.368, 8.944, 21.959], [5.248, 9.047, 19.652], [1.569, 6.42, 12.902], [5.37, 6.221, 22.154], [3.334, 2.341, 19.771], [7.117, 8.992, 23.918], [3.578, 10.137, 20.337], [7.12, 3.743, 23.92], [10.035, 7.495, 19.047], [0.116, 3.743, 23.917], [0.119, 5.111, 22.443], [8.87, 7.696, 23.547], [8.87, 6.223, 22.156], [0.21, 10.09, 20.268], [8.986, 9.1, 19.506], [10.401, 4.727, 16.023], [0.893, 7.4, 16.057], [10.359, 1.27, 13.089], [2.14, 3.497, 14.392], [4.096, 1.613, 17.209], [8.589, 8.716, 14.528], [6.976, 8.779, 16.425], [5.434, 5.127, 15.047], [10.229, 8.176, 12.477], [2.065, 0.191, 17.95], [7.376, 2.841, 10.261], [2.565, 8.972, 14.408], [3.023, 0.823, 15.238], [1.744, 7.661, 19.975], [0.424, 9.852, 16.362], [4.241, 6.735, 13.521], [3.218, 0.045, 11.121], [8.808, 9.644, 17.673]]}, "structure_after_r2SCAN": {"cell_angstrom": [10.5, 10.5, 29.0], "elements": "O O O O O O Si O Si Si Si O O O O O Si Si Si O O O O O O Si Si Si O O O Si O O O O Si O O O O Si O O O O Si Si O O Si Si O O Si O O O O O Si Si Si Si O O O Si O O O Si O O Hf O O Hf Hf Hf O O O Hf O O O O Hf O O O Hf O O Hf O O O O Hf O Hf O O Hf O O O O O O Hf Hf Hf O Hf Hf O O O Hf Hf O Hf O O O Hf O Hf O O O O O O O O Hf Hf O O Hf O O La O La O La Sr O O Sr O O Sr Sr O La O", "tags": "010001100100101110101101100111011110100001101111011100001100000110101010222211121121122122122121222111221222211122111111122211121211212121222211111111111111111111", "positions_angstrom": [[2.609, 7.785, 8.065], [3.892, 5.85, 10.92], [5.663, 5.964, 8.282], [4.306, 8.141, 6.116], [8.296, 1.01, 5.953], [5.721, 7.68, 11.241], [8.272, 10.141, 10.909], [8.242, 5.737, 7.277], [5.286, 4.387, 8.216], [7.037, 6.742, 11.21], [10.488, 8.053, 6.23], [6.395, 3.799, 7.206], [3.24, 8.429, 11.419], [2.153, 3.563, 5.496], [5.21, 3.779, 9.692], [1.409, 9.731, 9.14], [10.145, 4.197, 11.118], [8.825, 5.439, 5.79], [1.279, 8.098, 8.916], [3.838, 4.085, 7.554], [5.223, 0.944, 10.207], [1.033, 7.38, 10.301], [0.274, 1.742, 5.786], [6.262, 2.013, 18.44], [7.51, 2.631, 20.395], [6.728, 1.001, 6.283], [0.624, 3.317, 6.031], [8.701, 8.094, 12.973], [7.661, 6.757, 9.657], [9.847, 10.444, 10.479], [6.477, 1.127, 7.911], [5.926, 0.143, 9.049], [9.454, 3.474, 9.709], [7.322, 10.026, 9.607], [4.623, 3.45, 12.144], [6.797, 8.0, 7.301], [0.502, 3.258, 9.126], [1.538, 8.068, 5.713], [9.853, 0.628, 7.981], [2.889, 5.972, 6.041], [6.051, 10.086, 5.86], [0.586, 6.85, 11.789], [1.146, 4.087, 10.376], [4.785, 4.361, 5.137], [9.55, 3.32, 12.288], [9.937, 5.751, 11.379], [3.835, 10.212, 14.472], [0.268, 0.372, 9.249], [9.567, 6.902, 5.492], [1.897, 1.426, 12.302], [7.57, 1.473, 19.245], [4.225, 7.246, 11.793], [9.976, 4.324, 5.461], [4.895, 9.647, 8.181], [7.15, 6.618, 8.094], [6.222, 2.207, 5.3], [1.111, 1.749, 9.353], [8.184, 8.701, 11.546], [7.487, 4.775, 5.027], [0.604, 3.731, 7.585], [3.409, 4.463, 6.02], [5.507, 8.925, 6.863], [6.265, 3.812, 5.586], [4.882, 4.62, 11.091], [8.658, 6.88, 16.836], [0.049, 7.833, 7.882], [8.059, 0.76, 12.015], [2.859, 7.511, 6.481], [7.809, 6.72, 12.702], [9.984, 9.557, 5.882], [5.773, 10.035, 17.93], [9.77, 0.587, 6.374], [9.193, 3.832, 21.783], [2.2, 9.083, 21.79], [7.444, 10.497, 22.268], [3.944, 1.437, 23.797], [5.126, 10.046, 15.424], [2.476, 7.006, 14.54], [2.201, 0.925, 19.604], [5.695, 2.584, 23.371], [6.004, 6.839, 16.87], [6.421, 5.175, 11.402], [3.949, 9.128, 23.748], [4.177, 6.04, 17.784], [9.078, 4.853, 18.339], [2.197, 6.361, 21.98], [7.446, 6.688, 23.792], [2.557, 3.287, 17.442], [7.445, 5.246, 22.267], [2.196, 3.833, 21.786], [4.0, 5.033, 20.024], [5.699, 3.83, 21.784], [3.945, 10.496, 22.272], [7.46, 10.498, 20.015], [9.195, 9.081, 21.786], [10.499, 6.228, 17.266], [0.447, 6.687, 23.795], [5.694, 1.109, 21.983], [7.446, 1.438, 23.793], [2.131, 5.848, 18.241], [2.236, 4.075, 19.418], [4.285, 0.422, 13.059], [9.195, 2.584, 23.368], [3.947, 3.879, 23.742], [7.126, 5.148, 20.105], [2.198, 7.832, 23.372], [2.196, 1.111, 21.982], [0.445, 1.439, 23.795], [3.948, 6.686, 23.793], [0.866, 2.508, 19.566], [5.676, 4.629, 17.966], [8.991, 1.817, 18.595], [0.446, 10.498, 22.271], [3.946, 5.246, 22.266], [9.491, 3.486, 19.727], [10.622, 1.523, 15.363], [5.654, 3.586, 19.741], [3.555, 2.426, 13.642], [0.498, 4.949, 20.186], [7.409, 7.936, 19.193], [4.842, 2.969, 15.0], [5.696, 7.833, 23.368], [2.196, 2.584, 23.37], [0.445, 9.129, 23.746], [7.386, 6.083, 18.269], [4.367, 7.64, 18.944], [3.596, 6.031, 15.843], [9.196, 1.108, 21.98], [1.248, 3.093, 15.948], [5.694, 9.081, 21.784], [5.571, 9.095, 19.567], [1.689, 6.288, 12.782], [5.696, 6.358, 21.978], [3.712, 2.455, 19.606], [7.443, 9.13, 23.743], [3.892, 10.225, 20.168], [7.446, 3.881, 23.744], [10.43, 7.659, 18.833], [0.443, 3.88, 23.742], [0.446, 5.248, 22.268], [9.196, 7.833, 23.371], [9.197, 6.36, 21.98], [0.511, 10.211, 20.086], [9.253, 9.127, 19.391], [10.615, 4.592, 16.134], [1.002, 7.345, 15.87], [10.348, 1.334, 13.177], [2.041, 3.533, 14.216], [4.46, 1.418, 17.03], [8.459, 8.908, 14.276], [7.166, 8.906, 16.356], [5.673, 5.277, 14.835], [10.299, 7.991, 12.645], [2.39, 0.267, 17.824], [7.12, 2.684, 11.183], [2.782, 8.971, 14.425], [2.936, 0.986, 15.089], [2.08, 7.845, 19.792], [0.699, 9.833, 16.372], [4.337, 6.806, 13.348], [3.2, 0.121, 11.031], [9.034, 9.737, 17.584]]}, "run_times": ["melt and quench of 2 cells with the learned potential PET-MAD, 64 runs (162 atoms): 2,197 to 5,242 s each on 4 vCPUs (AMD EPYC, Intel Xeon).", "r²SCAN relaxation, 128 runs (162 atoms): 117 to 1,333 s each on 16 vCPUs (AMD EPYC, Intel Xeon).", "HSE06 single point, 4 runs (162 atoms): 443 to 691 s each on 16 vCPUs (AMD EPYC)."]}